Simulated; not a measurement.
{"what": "The passage of one Ar atom from the gas through monolayer 1H-MoS₂ with Re in place of one Mo.", "series": ["Gases through monolayer 1H-MoS₂ with Re in place of one Mo (the gas changes)", "Ar through openings in monolayer 1H-MoS₂ (the opening changes)"], "method": "Plane-wave PAW DFT in VASP 6.6.1, with Gaussian smearing of 0.01 eV, and a correction of the energy for the cell's dipole. Structures, and every value that names no other method, are from r²SCAN+rVV10 on Γ alone, at its own lattice constant. Structures, paths and vibrations are on quicker settings (450 eV, coarser grids and softer datasets), and the values under energies are single points at 500 eV. At each minimum and top the next lower total moment was tried too. So was the next higher, if the free guest and the empty sheet have that much, if moments were opposed, or if the gap for turning a spin was under 1.2 eV. Where a low-lying state had two or more unpaired electrons on separate atoms, one start with those opposed was tried as well. The values of HSE06+D3(BJ), rev-vdW-DF2, RPBE+D3(0) are single points at those structures, from r²SCAN+rVV10's lowest spin state and any of another total within 0.4 eV, and not their own minima or saddles. D3 is added by the library dftd3, with no three-body term. Each value under energies includes the change that r²SCAN+rVV10 gave on a shifted 2×2 k-mesh. The periodic cell is neutral, with one guest, and the sheet free-standing, with no substrate or field. Spin is collinear, with no spin–orbit coupling. Energies are static, with no zero-point or thermal terms, except where they say so.", "search": "The learned potential PET-MAD-S 1.6 proposed the structures. It relaxed the gas from 36 random places and turns within the sheet, each at a fixed height and within 2.0 Å of the defect's middle, and from ten above it. From 6 of the lowest of those in which the gas and the sheet stayed whole, it pulled the gas out to both sides, which gave 2 whole ways through. r²SCAN+rVV10 followed the lowest from end to end, by our own optimiser: each image was relaxed across the path, with a spring to its proposed place, and the saddles of any highest humps were then converged with no spring. A saddle's order was tested only in the gas's own vibrations. For its well, r²SCAN+rVV10 also relaxed the gas from just over that middle. Minima were relaxed in r²SCAN+rVV10 with every atom free and the cell fixed. No way was tried on which the gas comes out in pieces or changes atoms with the sheet, and reactions weren't searched for, so a lower route or minimum may exist.", "lab_check": "This kind missed four of its five marks against measurements, in r²SCAN+rVV10, one of them only for want of two rates. The barriers out of bilayer silica's cage for Ar, Kr and Xe are 1% under, 11% over and 22% over those that we infer from release temperatures on Ru (Zhong et al., Adv. Funct. Mater. 29, 1806583), so their rise from Ar to Xe is 57% too steep. Ten wells on graphene are 19% deeper in all than values scaled from graphite's, and neon's twice as deep. Three wells' heights are within 4%. Of twelve measured limits on rates through perfect sheets, ten are met, and for two we have no rate. We found no measured barrier for a known vacancy, boundary or hole, so those are unchecked.", "known_errors": "The search can miss a lower path or minimum. Eight random cases were searched again, harder and from another seed: seven gave the same within 2 meV, and one a top 16% higher. In cells 1.8 times as large, three cases on graphene and h-BN had tops and wells within 7%. The other functionals are at the main one's lattice constant, so part of their spread is strain. In graphene and h-BN, RPBE gains about 0.8 eV for each Å by which the sheet's bonds lengthen in all, which can be most of a low barrier, and rev-vdW-DF2 a third of that. On the chalcogenides that turns the relaxations' noise into up to 0.01 eV, or all of helium's well. ", "definitions": "Energies count from the free, relaxed gas and the empty sheet, unless they say otherwise. The path runs from above the sheet to below it. A height is that of the gas's centre of mass over the sheet's middle plane, as that lies about the opening. A well is a minimum in which the gas is whole, and none of its atoms lies within 1.2 times their covalent radii's sum of one of the sheet's. A minimum that fails that test counts as bonded, but for a noble gas's. The energy that is simply called the well's is that of the lowest before the path's first hump, or where the faces are alike, of any deeper one after its last, whose mirror image would come first. One within the opening is any between the first and last humps, and can lie outside the sheet. The contacts are the shortest, and the tightest for the atoms' covalent radii, and needn't be whole shells. An element's widening is the mean move, away from the gas and within the sheet's plane, of its atom that is nearest to the gas and any up to 0.3 Å further.", "empty_sheet": {"cell": "Mo26S54Re1", "lattice_constant_A": 3.176, "faces_are_alike": true, "widest_straight_channel_radius_to_the_nuclei_A": 1.83, "cell_moment_muB": {"r²SCAN+rVV10": 1.0, "HSE06+D3(BJ)": 1.0, "rev-vdW-DF2": 1.0, "RPBE+D3(0)": 1.0}, "gap_between_the_cells_levels_at_Γ_eV": {"r²SCAN+rVV10": 0.19, "HSE06+D3(BJ)": 0.44}, "about": "It was relaxed from the lowest form that an earlier search, in our DFT code, had found from starts near the plain cut. One whose atoms have hopped to other sites could be lower.", "largest_move_as_the_opening_relaxed_A": 0.02}, "free_gas": {"moment_muB": 0}, "outcome": "There is no barrier to give, as in r²SCAN+rVV10 the gas broke, or tore the sheet, on each path that was tried.", "energies": {"well_over_the_free_gas_eV": {"r²SCAN+rVV10": -0.092, "HSE06+D3(BJ)": -0.131, "rev-vdW-DF2": -0.09, "RPBE+D3(0)": -0.094}}, "agreement": {"well_over_the_free_gas": "The 4 functionals span 0.041 eV (45% of r²SCAN+rVV10's value), and agree on the sign."}, "well": {"height_A": 4.84, "from_the_axis_A": 1.95, "closest_contacts_A": ["Ar to S 3.71", "Ar to S 3.79", "Ar to S 3.81"], "bader_charge_e": -0.01, "largest_move_of_a_sheet_atom_A": 0.01, "cell_moment_muB": {"r²SCAN+rVV10": 1.0, "HSE06+D3(BJ)": 1.0, "rev-vdW-DF2": 1.0, "RPBE+D3(0)": 1.0}, "gap_between_the_cells_levels_at_Γ_eV": {"r²SCAN+rVV10": 0.19, "HSE06+D3(BJ)": 0.44}}, "structures": {"about": "Cartesian positions in Å, from r²SCAN+rVV10, of the guest and then of 24 of the sheet's atoms about its way.", "cell": [[14.29, 8.25, 0.0], [-14.29, 8.25, 0.0], [0.0, 0.0, 17.0]], "empty": ["Mo 3.18 0.01 0.00", "S 4.76 -0.91 1.56", "S 4.76 -0.91 -1.56", "S -3.18 1.84 1.56", "S -3.18 1.84 -1.56", "Re 0.00 0.00 0.00", "S 1.57 -0.91 1.54", "S 1.57 -0.91 -1.54", "Mo -1.60 2.75 0.00", "S 0.00 1.82 1.54", "S 0.00 1.82 -1.54", "Mo 1.60 2.75 0.00", "S 3.18 1.84 1.56", "S 3.18 1.84 -1.56", "S 1.59 4.58 1.56", "S 1.59 4.58 -1.56", "Mo 4.77 2.75 0.00", "Mo -1.58 -2.76 0.00", "S 0.00 -3.68 1.56", "S 0.00 -3.68 -1.56", "Mo 1.58 -2.76 0.00", "Mo -3.18 0.01 0.00", "S -1.57 -0.91 1.54", "S -1.57 -0.91 -1.54"], "well": ["Ar 1.70 0.95 4.84", "Mo 3.19 0.01 0.00", "S 4.76 -0.91 1.56", "S 4.76 -0.91 -1.56", "S -3.19 1.84 1.56", "S -3.18 1.84 -1.56", "Re 0.00 0.00 0.00", "S 1.57 -0.91 1.54", "S 1.57 -0.91 -1.54", "Mo -1.60 2.75 0.00", "S 0.00 1.82 1.54", "S 0.00 1.82 -1.54", "Mo 1.60 2.75 0.00", "S 3.19 1.84 1.56", "S 3.18 1.84 -1.56", "S 1.59 4.58 1.56", "S 1.59 4.58 -1.56", "Mo 4.77 2.75 0.00", "Mo -1.58 -2.76 0.00", "S 0.00 -3.68 1.56", "S 0.00 -3.68 -1.56", "Mo 1.58 -2.77 0.00", "Mo -3.19 0.01 0.00", "S -1.57 -0.91 1.54", "S -1.57 -0.91 -1.54"]}, "run_times": ["r²SCAN+rVV10 relaxations of the perfect sheet's unit in VASP, at eight lattice constants (3 atoms): 1,317 s on 8 vCPUs (AMD EPYC).", "r²SCAN+rVV10 relaxation in VASP, with any trials of other spin states, 3 runs (81 to 82 atoms): 1,605 to 6,918 s each on 32 vCPUs (AMD EPYC).", "a search for resting places and paths, by the learned potential PET-MAD-S 1.6 (82 atoms): 1,136 s on 8 vCPUs (AMD EPYC).", "r²SCAN+rVV10 relaxation of one image across its path, in VASP, 51 runs (82 atoms): 1,611 to 20,637 s each on 16 vCPUs (AMD EPYC, Intel Xeon).", "r²SCAN+rVV10 search for a saddle in VASP, with the guest's vibrations and any trials of other spin states there, 2 runs (82 atoms): 13,100 to 23,128 s each on 32 vCPUs (AMD EPYC).", "r²SCAN+rVV10 search for a saddle in VASP, which didn't settle (82 atoms): 8,875 s on 32 vCPUs (AMD EPYC).", "single points in VASP, with any trials of other spin states, by r²SCAN+rVV10, rev-vdW-DF2, RPBE+D3(0), 2 runs (81 to 82 atoms): 24,919 to 30,944 s each on 16 vCPUs (AMD EPYC).", "single points in VASP, with any trials of other spin states, by r²SCAN+rVV10, HSE06+D3(BJ), 2 runs (81 to 82 atoms): 10,559 to 11,520 s each on 32 vCPUs (AMD EPYC).", "single points in VASP, with any trials of other spin states, by r²SCAN+rVV10, 2 runs (81 to 82 atoms): 23,933 to 27,824 s each on 16 vCPUs (AMD EPYC).", "single points in VASP, with any trials of other spin states, by r²SCAN+rVV10, rev-vdW-DF2, RPBE+D3(0) (1 atoms): 309 s on 8 vCPUs (AMD EPYC).", "single points in VASP, with any trials of other spin states, by r²SCAN+rVV10, HSE06+D3(BJ) (1 atoms): 159 s on 8 vCPUs (AMD EPYC).", "single points in VASP, with any trials of other spin states, by r²SCAN+rVV10 (1 atoms): 88 s on 8 vCPUs (AMD EPYC)."]}